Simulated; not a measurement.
{"formula": "SrThBr6", "space_group": "Pmma", "property": "electronic permittivity and Born charges", "method": {"name": "HSE06 perturbation theory, with the ions held, on the structure from r²SCAN+rVV10", "program": "dft", "known_error": "In our tests of HSE06 on 19 crystals without moments, the electronic permittivity was typically 2% from the measured one, and at worst 35% too low."}, "notes": ["The indices and the reflectance, at normal incidence, hold well below the gap and above the vibrations, and the polarisability is by Clausius and Mossotti's relation. A single permittivity is a mean over directions, and the single index and the reflectance follow from the mean electronic permittivity. The principal indices are listed lowest first, and the birefringence is their spread.", "Tensors have x along a and y in the plane of a and b, and a Born tensor is that of the atom at its site's listed position, with a row for each direction of the field. An element's sites are numbered in the structure's order.", "The structure's stability wasn't tested in HSE06.", "The values leave out spin–orbit coupling.", "The remaining notes are on the crystal's structure and ground state.", "The gap of a halide in r²SCAN+rVV10 is typically 25 to 35% too narrow, by our tests.", "With spin–orbit coupling a gap in r²SCAN+rVV10 is usually too narrow, so it needn't be nearer the real one than the gap without."], "caution": "Some of these results are doubtful; see the notes after them.", "structure": {"cell": {"a": 9.215, "b": 4.387, "c": 11.785}, "sites": [["Sr", "2e", 0.25, 0, 0.2379], ["Th", "2f", 0.25, 0.5, 0.7657], ["Br", "2e", 0.25, 0, 0.592], ["Br", "2f", 0.25, 0.5, 0.0487], ["Br", "4i", 0.0672, 0, 0.8638], ["Br", "4j", 0.0491, 0.5, 0.3483]], "relaxed_in": "r²SCAN+rVV10", "starting_structure": "a calculated one from the Materials Project"}, "values": {"electronic_permittivity": 4.02, "refractive_index": 2.01, "principal_refractive_indices": [1.938, 2.016, 2.062], "birefringence": 0.124, "reflectance_below_the_gap": 0.112, "electronic_polarisability_Å3_per_formula_unit": 28.5, "electronic_permittivity_tensor": [[4.06, 0, 0], [0, 4.25, 0], [0, 0, 3.75]], "born_charges_e": [{"site": "Sr", "mean": 2.65, "tensor": [[3.14, 0, 0], [0, 2.64, 0], [0, 0, 2.15]]}, {"site": "Th", "mean": 5.03, "tensor": [[4.66, 0, 0], [0, 6.54, 0], [0, 0, 3.89]]}, {"site": "Br1", "mean": -1.27, "tensor": [[-0.41, 0, 0], [0, -2.07, 0], [0, 0, -1.32]]}, {"site": "Br2", "mean": -1.35, "tensor": [[-0.77, 0, 0], [0, -1.27, 0], [0, 0, -2.0]]}, {"site": "Br3", "mean": -1.24, "tensor": [[-1.31, 0, 0.2], [0, -1.83, 0], [0.24, 0, -0.57]]}, {"site": "Br4", "mean": -1.29, "tensor": [[-2.0, 0, -0.27], [0, -1.09, 0], [-0.24, 0, -0.79]]}]}, "ground_state": {"method": "r²SCAN+rVV10", "program": "dft", "energy_above_hull_meV_per_atom": 32, "magnetic_order": "none"}, "notes_on_the_results": {"notes": ["Those differ slightly, which adds to the error of any difference between the runs, and can by itself fail a check.", "The field's k-mesh was a little too coarse. So HSE06's response is corrected by two thirds of the change that r²SCAN shows from that mesh to a converged one, since HSE06's electronic permittivity changed by about that share in our tests. Uncorrected, the mean electronic permittivity is 3.98.", "Light that passes straight through the layers has indices of 2.016 and 2.062, which differ by 0.046."]}, "run_times": {"this_property": ["HSE06 single point (16 atoms, 8 k-points): 16 s on 16 vCPUs (AMD EPYC).", "HSE06 DFPT permittivity and Born charges with their ground state (16 atoms, 8 k-points): 13 min on 16 vCPUs (AMD EPYC).", "r²SCAN DFPT permittivity and Born charges with their ground state (16 atoms, 8 k-points): 2.0 min on 4 vCPUs (AMD EPYC).", "r²SCAN DFPT permittivity and Born charges with their ground state (16 atoms, 36 k-points, further k-points of its own for the field's response): 12 s on 16 vCPUs (AMD EPYC).", "Together these used 3.7 vCPU-hours."]}}